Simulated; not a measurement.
{"formula": "GaS", "space_group": "P-6m2", "property": "point defect", "of": {"defect": "Br on S's site", "site": ["S", "2i", "2/3", "1/3", 0.1475]}, "method": {"name": "HSE06 supercell at one k-point, with the atoms held where r²SCAN+rVV10 left them after a search in PBEsol, and corrected for its size", "program": "VASP 6.6.1, with our DFT code for the band gap and the permittivities, and pydefect 0.10.1 for the correction"}, "notes": ["Charges from +1 to −1 were calculated, in a supercell of 56 atoms whose images lie 9.5 Å apart. There, at one mean-value k-point, away from Γ, VASP relaxed twelve defect structures with PBEsol, and then, with r²SCAN+rVV10, the best at each charge that the defect held. A relaxation stops, often at its first step in the second functional, once it is predicted to gain under 4 meV more in the first or 8 meV in the second, and that gain is counted. One that runs out of steps may have up to 50 meV left. The size correction (after Kumagai and Oba) uses a static permittivity of 5.4 to 9.5 by axis. Of two sites it is on the one that is lowest at a charge of +1, by 0.01 eV in PBEsol. Its other charges were started only there, and on another site its levels may differ.", "Only the nearest neighbours are listed, so longer bonds may be left out.", "The remaining notes are on the crystal's structure and ground state.", "The gap in r²SCAN+rVV10 is typically 20 to 30% too narrow, by our tests."], "caution": "Some of these results are doubtful; see the notes after them.", "values": {"host_band_gap_eV": 2.4, "stable_charges": [1, 0, -1], "transition_levels": [{"charges": "+1/0", "above_valence_band_eV": 1.76, "below_conduction_band_eV": 0.64}, {"charges": "0/-1", "above_valence_band_eV": 1.98, "below_conduction_band_eV": 0.42}]}, "structure": {"cell": {"a": 3.58, "c": 15.522}, "sites": [["Ga", "2g", 0, 0, 0.0785], ["Ga", "2h", "1/3", "2/3", 0.4215], ["S", "2g", 0, 0, 0.3525], ["S", "2i", "2/3", "1/3", 0.1475]], "relaxed_in": "r²SCAN+rVV10", "starting_structure": "a calculated one from the Alexandria database"}, "ground_state": {"method": "r²SCAN+rVV10", "program": "our DFT code", "energy_above_hull_meV_per_atom": 0, "magnetic_order": "none"}, "notes_on_the_results": {"notes": ["VASP then ran HSE06 on three of the defect's structures and on the perfect cell, with the atoms held. Those are the states that were stable in r²SCAN or might become so, and the hybrid hasn't tested any other charge. The valence-band top is the perfect cell's highest level, moved by r²SCAN's step from its k-point to the true top, and the gap of 2.4 eV is HSE06's by our DFT code.", "As the Fermi level rises through the gap, the defect's charge goes from +1 to 0, then −1. (+1/0) lies 1.76 eV above the valence-band top and 0.64 eV below the conduction-band bottom. (0/−1) lies 1.98 eV above the valence-band top and 0.42 eV below the conduction-band bottom.", "Counting from the valence-band top, the study from r²SCAN+rVV10's energies, in the same gap, has (+1/0) at 1.67 eV; (0/−1) at 1.86 eV.", "At a charge of +1, it has 3 Ga at 2.58 Å, where S had 3 Ga at 2.33 Å. At a charge of 0, with one unpaired electron and 33% of the atoms' spin on one Ga, it has 2 Ga at 2.51 Å, where S had 3 Ga at 2.33 Å (of which 1 Ga is now 3.13 Å away), and one Ga atom has moved 0.8 Å away from the defect's site. At a charge of −1, it has 2 Ga at 2.48 to 2.51 Å, where S had 3 Ga at 2.33 Å (of which 1 Ga is now 3.56 Å away), and one Ga atom has moved 1.2 Å away from the defect's site.", "The charge 0 is stable by only 0.11 eV, which is within this method's error, so it may not be stable at all."], "on_the_method": {"known_error": "Twenty donors' levels were 0.13 eV from measured ones on average, but the eight deeper than 0.1 eV were 0.3 off and the worst 1.2."}}, "run_times": {"this_property": ["Our DFT code, r²SCAN single point, 2 runs (8 atoms): 7 s (98 k-points) and 10 s (363 k-points) on 4 vCPUs (AMD EPYC).", "Our DFT code, r²SCAN single point with band energies, 2 runs (8 atoms, 98 k-points): 8 s (bands at 12 k-points) and 11 s (bands at 53 k-points) on 4 vCPUs (AMD EPYC).", "Our DFT code, HSE06 single point with band energies (8 atoms, 98 k-points, bands at 3 k-points): 39 s on 16 vCPUs (AMD EPYC).", "Our DFT code, r²SCAN single point with band energies (8 atoms, 128 k-points, bands at 4 k-points): 9 s on 4 vCPUs (Intel Xeon).", "Our DFT code, r²SCAN DFPT Γ-point phonons, permittivity and Born charges with their ground state (8 atoms, 128 k-points, further k-points of its own for the field's response): 27 s on 16 vCPUs (AMD EPYC).", "pydefect, finite-size charge corrections, 13 runs: 2 to 3 s each on 4 vCPUs, summing to 27 s.", "Its runs, timed or not, include those on the perfect crystal, and the semilocal search for the defect's structures."]}}